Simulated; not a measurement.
{"formula": "KLiN2H4S2O6", "space_group": "P2_1", "property": "large polarons", "method": {"name": "r²SCAN, by Fröhlich's model and Feynman's solution of it, from the band masses, the Born charges and the vibrations at Γ", "program": "dft", "known_error": "In our tests on six simple semiconductors and halides, the electrons' coupling lay within 20% of the value that follows from measurements in five (listed by Devreese, arXiv:cond-mat/0004497) and was half of it in CuCl (whose measured phonon we took from memory), and holes, edges of d or f bands and compounds of Pb, Bi or Po weren't tested."}, "notes": ["Masses are in electron masses, at the polar phonons' energy from each band edge, and α is the Fröhlich coupling. The model leaves out short-range forces, which can trap a carrier whatever its α.", "Here k is in the reciprocal vectors of the cell that is given.", "The remaining notes are on the crystal's structure and ground state.", "The gap in r²SCAN is typically 20 to 30% too narrow, by our tests."], "caution": "Some of these results are doubtful; see the notes after them.", "values": {"electron_frohlich_coupling": 3.51, "electron_polaron_binding_meV": 163, "electron_polaron_mass_m_e": 1.2, "hole_frohlich_coupling": 14.1, "hole_polaron_binding_meV": null, "hole_polaron_mass_m_e": null, "mean_longitudinal_polar_phonon_meV": 44}, "structure": {"cell": {"a": 5.18, "b": 8.461, "c": 8.836, "beta": 105.15}, "sites": [["K", "2a", 0.2039, 0, 0.0379], ["Li", "2a", 0.0979, 0.6892, 0.6581], ["N", "2a", 0.4128, 0.3092, 0.7375], ["N", "2a", 0.4462, 0.4518, 0.4266], ["H", "2a", 0.3268, 0.5476, 0.4291], ["H", "2a", 0.3569, 0.9827, 0.5408], ["H", "2a", 0.46, 0.3397, 0.6356], ["H", "2a", 0.4897, 0.2011, 0.7771], ["S", "2a", 0.0857, 0.308, 0.7055], ["S", "2a", 0.3608, 0.3701, 0.25], ["O", "2a", 0.0022, 0.4734, 0.6789], ["O", "2a", 0.0339, 0.7116, 0.4337], ["O", "2a", 0.0334, 0.243, 0.8465], ["O", "2a", 0.0777, 0.3307, 0.2264], ["O", "2a", 0.4033, 0.4822, 0.1333], ["O", "2a", 0.4727, 0.7288, 0.738]], "relaxed_in": "r²SCAN", "starting_structure": "a measured one from the Crystallography Open Database"}, "ground_state": {"method": "r²SCAN", "program": "dft", "energy_above_hull_meV_per_atom": 74, "magnetic_order": "none"}, "notes_on_the_results": {"notes": ["ε∞ is 2.25 and ε₀ is 4.78, and 1/ε∞ − 1/ε₀, as a mean over directions, is 0.236. The longitudinal polar modes that screen most lie between 13 and 156 meV. One mean stands for them only roughly.", "Electrons, at Γ: the conductivity mass is 0.57, and α uses ⟨√m⟩² = 0.57. Summed over the polar modes, α is 3.51, and with a mean phonon of 44 meV the length √(ħ/2mω) is 12.3 Å. The polaron is bound by 163 meV, and its mass is 1.2.", "Holes, at the zone-boundary point k = (0.5, 0, 0): the conductivity mass is 8.5, and α uses ⟨√m⟩² = 9.3. Summed over the polar modes, α is 14.13, and with a mean phonon of 44 meV the length √(ħ/2mω) is 3.0 Å. The polaron is bound by 1060 meV, and its mass is 7200. The polaron's binding and mass count as no value, since so strongly coupled a carrier may well trap itself and hop, which a large polaron's model doesn't describe."]}, "run_times": {"this_property": ["r²SCAN DFPT Γ-point phonons, permittivity and Born charges with their ground state (32 atoms, 24 k-points, further k-points of its own for the field's response): 3.4 min on 16 vCPUs (Intel Xeon).", "r²SCAN single point with band energies, 2 runs (32 atoms, 24 k-points, bands at 105 k-points): 48 to 57 s each on 16 vCPUs (Intel Xeon).", "Together these used 83 vCPU-minutes."]}}